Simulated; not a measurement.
{"material": "amorphous SiO₂/largely crystalline HfO₂ with an oxide layer of 75% Sm and 25% Al", "family": "dipole layers between amorphous silica and largely crystalline hafnia", "design": {"dopant": "Sm", "codopant": "Al", "share": 25}, "added_cations_1e14_per_cm2": {"Al": 1.81, "Sm": 5.44}, "method": "Learned potentials made this structure. NEP89 quenched the two films, and PET-MAD relaxed them, and then, with every mass set to 25 u, melted the middle of the stack at 5000 K, held it at 3200 K for 4.5 ps, cooled it to 1400 K in 9 ps and then to 100 K, and relaxed it. r²SCAN in our DFT code at 500 eV (PAW, Γ point, dipole correction) then relaxed it for up to 12 steps, towards 0.12 eV/Å. Atoms tagged 0 stayed where the potentials put them, and those tagged 2 moved as one body. The undoped stacks' and crystalline oxides' values were calculated beforehand in our DFT code, with the same PAW files. A threshold shift is the vacuum step of a blank, which is the same stack with a layer of HfO₂, less this stack's. The learned potential is poor for open 4f shells, so it melted Y in place of Sm, and only the DFT relaxation tells the two apart. There Sm is trivalent, with its 4f electrons held in the core, so their levels are left out of the gap.", "check_against_measurements": "This method missed its check: for six elements, differences between mean shifts were 0.32 V off, where 0.25 was allowed and predicting no change gives 0.44. That supports a large change's direction, and not its size. The other quantities are unchecked. Measured with Al alone, in other stacks: +40 mV for each 10¹⁴/cm² (Suarez-Segovia et al., IEEE Electron Device Letters), and +0.12 V for 0.56 nm of its oxide (Zheng et al., IEEE Transactions on Electron Devices, 2022). No measured shift was compared for Sm.", "limits": "There is no silicon channel, gate metal or fixed charge, and the layer was put at the interface by hand. The potentials have no explicit long-range electrostatics. PET-MAD's energies favour large dipoles more than r²SCAN's do, so it probably exaggerates differences between layers. The slab's free faces can set its gap. The melt's height is fixed by an assumed volume for each oxide, which the added thickness mostly repeats.", "note": "This is one small glass. Its step scatters from glass to glass by 0.6 to 1.2 V, depending on the layer, so only the mean of many is a prediction. A state's shares are as our DFT code divides it among the atoms, and another division would give other shares.", "caution": "Some of these results are doubtful; see the notes after them.", "zero_of_the_shifts": "The blank only adds HfO₂ to HfO₂, which should shift nothing, yet its vacuum step lies 0.26 ± 0.05 V from that of the stack with no layer, for an unknown cause. So the zero of these shifts is unsure by about that much, and those from the blank were mostly more negative than the measured ones.", "threshold_shift_of_all_cells_V": {"mean": -0.41, "standard_error": 0.08, "cells": 128, "mean_from_the_stack_with_no_layer": -0.145}, "r2SCAN": {"vacuum_step_hafnia_less_silica_eV": 0.15, "slab_gap_eV": 3.974, "highest_filled_state_shares": {"O": 0.94, "Si": 0.0, "Hf": 0.06, "Sm": 0.0, "Al": 0.0}, "lowest_empty_state_shares": {"O": 0.66, "Si": 0.31, "Hf": 0.0, "Sm": 0.03, "Al": 0.0}, "threshold_shift_V": -1.699, "largest_force_left_eV_per_angstrom": 0.237, "dopants": {"Al": {"effective_coordination_number": 4.55, "oxygen_bond_angstrom": 1.85, "share_of_its_oxygens_on_Si": 0.5, "share_of_its_oxygens_on_Hf": 0.5}, "Sm": {"effective_coordination_number": 5.7, "oxygen_bond_angstrom": 2.328, "share_of_its_oxygens_on_Si": 0.77, "share_of_its_oxygens_on_Hf": 0.42}}, "Si_O_Si_bridges": 37, "oxygens_on_one_Si": 22, "O_O_bonds": 0}, "structure_from_the_learned_potentials": {"cell_angstrom": [10.5, 10.5, 29.0], "elements": "O O Si O O O O O O O Si O O O Si Si O O Si Si O O Si Si O O Si O Si Si O Si Si Si Si Si O Si Si O Si O Si O O O O O Si O O O O O O Si O O O O O O O Si O O Si O O O O O Hf O O Hf O O O O O Hf Hf Hf O Hf O O O O Hf O O O Hf O O Hf Hf O O O O O O O Hf O O O Hf Hf Hf O O O O O O O O Hf O O O Hf Hf Hf O Hf O Hf O O Hf O O O O Hf Hf Hf O O O Sm O O O Sm O O O Al Sm Al Sm Sm O Sm O O O O", "tags": "01011101001011010000100101111100011100000000010100001111011111011111100021121221221111222221221111221121121221112112212122112112122221121122122111111111111111111111", "positions_angstrom": [[8.918, 8.432, 8.31], [0.12, 6.166, 14.771], [9.775, 1.052, 7.076], [8.05, 10.11, 10.054], [9.221, 7.945, 10.821], [3.729, 10.1, 12.545], [4.837, 8.443, 7.908], [2.062, 3.448, 15.391], [6.283, 1.078, 8.524], [0.777, 1.049, 6.489], [7.468, 6.312, 13.95], [5.702, 6.305, 5.48], [0.376, 9.77, 9.991], [5.124, 6.526, 9.884], [7.134, 6.383, 6.352], [1.223, 7.302, 14.576], [3.78, 4.45, 5.225], [2.109, 9.531, 5.364], [1.842, 8.138, 6.206], [5.511, 2.351, 7.878], [5.708, 0.387, 10.942], [2.535, 3.349, 7.179], [4.111, 5.93, 5.876], [8.196, 3.708, 10.398], [6.579, 3.515, 7.656], [0.69, 6.0, 11.106], [0.586, 0.923, 9.847], [3.277, 5.648, 11.934], [5.542, 2.746, 13.984], [9.357, 9.14, 9.743], [4.159, 5.885, 7.5], [8.142, 3.76, 7.378], [2.794, 3.078, 8.748], [4.063, 0.061, 14.1], [2.348, 1.912, 15.799], [0.052, 2.875, 12.2], [8.94, 2.442, 6.777], [2.239, 0.499, 6.062], [9.228, 8.556, 6.72], [8.087, 7.658, 5.95], [5.133, 6.892, 8.343], [8.111, 5.044, 6.353], [3.501, 2.99, 5.914], [4.367, 2.756, 8.947], [4.866, 2.257, 6.404], [5.184, 1.176, 14.247], [2.849, 6.98, 5.557], [7.073, 4.812, 10.69], [3.508, 9.333, 8.238], [3.264, 0.193, 7.344], [6.653, 6.576, 7.894], [2.259, 8.384, 7.775], [7.97, 5.389, 15.144], [1.452, 3.686, 12.085], [4.638, 9.256, 14.904], [4.607, 9.728, 11.212], [0.204, 7.961, 6.262], [2.59, 4.315, 9.819], [7.553, 2.211, 10.464], [6.696, 7.616, 14.579], [6.171, 5.935, 12.907], [0.894, 7.924, 13.107], [8.663, 4.085, 8.889], [6.947, 0.801, 10.001], [3.649, 9.636, 9.851], [0.191, 1.511, 11.279], [1.931, 5.023, 11.285], [1.874, 1.787, 9.266], [7.111, 2.697, 14.398], [9.102, 10.183, 6.467], [2.8, 1.732, 5.132], [9.939, 0.973, 8.696], [10.186, 7.931, 23.442], [9.868, 4.878, 18.126], [8.378, 2.662, 19.752], [6.686, 2.684, 23.444], [1.444, 9.771, 20.202], [1.439, 3.977, 23.816], [3.186, 1.208, 22.054], [4.786, 6.378, 16.522], [10.184, 9.183, 21.858], [3.186, 2.682, 23.442], [3.315, 5.054, 16.038], [10.011, 9.136, 19.761], [7.234, 7.817, 17.734], [8.54, 6.402, 18.694], [8.436, 1.538, 23.868], [3.186, 6.459, 22.056], [6.687, 6.458, 22.056], [8.434, 9.227, 23.816], [8.436, 5.346, 22.343], [6.047, 10.107, 17.818], [10.187, 6.461, 22.052], [1.435, 1.536, 23.866], [1.36, 9.939, 17.001], [7.888, 10.073, 15.516], [0.927, 1.262, 16.301], [10.063, 3.645, 19.74], [3.186, 7.932, 23.443], [4.936, 1.536, 23.868], [2.879, 7.19, 18.866], [4.883, 3.798, 15.11], [10.185, 1.21, 22.056], [4.92, 10.349, 20.136], [3.495, 1.864, 16.944], [4.936, 6.786, 23.868], [3.025, 3.685, 19.771], [6.685, 9.182, 21.86], [10.185, 3.933, 21.862], [10.471, 7.326, 18.817], [6.537, 8.948, 16.131], [6.761, 9.156, 19.59], [6.687, 7.931, 23.443], [3.709, 4.551, 18.052], [8.873, 2.968, 16.429], [4.932, 3.977, 23.817], [8.432, 3.978, 23.818], [2.715, 0.739, 14.692], [6.686, 1.209, 22.056], [8.38, 10.342, 20.187], [8.438, 6.786, 23.868], [4.936, 0.096, 22.343], [1.347, 2.67, 19.491], [1.458, 5.193, 20.105], [3.186, 3.932, 21.858], [3.308, 8.959, 19.768], [4.77, 1.111, 18.306], [1.435, 0.096, 22.341], [8.316, 7.854, 20.041], [4.936, 5.346, 22.344], [4.935, 9.226, 23.816], [8.434, 0.097, 22.343], [6.686, 3.931, 21.86], [4.924, 5.046, 20.24], [4.894, 6.233, 18.53], [1.434, 9.227, 23.814], [10.22, 9.887, 17.952], [6.768, 5.141, 18.318], [3.186, 9.181, 21.859], [10.186, 2.682, 23.444], [6.592, 3.543, 19.693], [1.435, 5.347, 22.344], [1.435, 6.786, 23.868], [4.648, 2.455, 19.86], [5.399, 8.395, 11.691], [4.875, 4.49, 10.998], [8.595, 6.666, 12.809], [9.402, 3.761, 11.446], [1.618, 5.571, 17.004], [8.85, 1.45, 15.039], [8.492, 5.168, 20.279], [2.748, 6.565, 14.642], [5.115, 3.105, 12.501], [1.358, 6.243, 18.615], [6.91, 3.884, 16.324], [10.232, 7.095, 12.101], [7.089, 6.997, 11.058], [4.556, 7.339, 13.574], [10.187, 2.55, 13.709], [10.45, 4.41, 15.902], [5.18, 7.85, 19.704], [1.271, 8.512, 15.685], [6.239, 2.455, 17.951], [3.121, 10.009, 18.058]]}, "structure_after_r2SCAN": {"cell_angstrom": [10.5, 10.5, 29.0], "elements": "O O Si O O O O O O O Si O O O Si Si O O Si Si O O Si Si O O Si O Si Si O Si Si Si Si Si O Si Si O Si O Si O O O O O Si O O O O O O Si O O O O O O O Si O O Si O O O O O Hf O O Hf O O O O O Hf Hf Hf O Hf O O O O Hf O O O Hf O O Hf Hf O O O O O O O Hf O O O Hf Hf Hf O O O O O O O O Hf O O O Hf Hf Hf O Hf O Hf O O Hf O O O O Hf Hf Hf O O O Sm O O O Sm O O O Al Sm Al Sm Sm O Sm O O O O", "tags": "01011101001011010000100101111100011100000000010100001111011111011111100021121221221111222221221111221121121221112112212122112112122221121122122111111111111111111111", "positions_angstrom": [[8.918, 8.432, 8.31], [-0.178, 6.087, 13.997], [9.775, 1.052, 7.076], [8.046, 10.082, 10.052], [9.241, 7.918, 10.837], [3.544, 10.083, 12.402], [4.837, 8.443, 7.908], [1.473, 3.252, 15.193], [6.283, 1.078, 8.524], [0.777, 1.049, 6.489], [7.094, 6.253, 13.818], [5.702, 6.305, 5.48], [0.392, 9.768, 9.975], [5.014, 6.529, 9.86], [7.134, 6.383, 6.352], [0.903, 7.256, 14.387], [3.78, 4.45, 5.225], [2.109, 9.531, 5.364], [1.842, 8.138, 6.206], [5.511, 2.351, 7.878], [5.703, 0.381, 10.94], [2.535, 3.349, 7.179], [4.111, 5.93, 5.876], [8.148, 3.71, 10.374], [6.579, 3.515, 7.656], [0.556, 5.962, 11.1], [0.588, 0.918, 9.844], [3.12, 5.629, 11.896], [5.021, 2.544, 13.809], [9.384, 9.106, 9.773], [4.159, 5.885, 7.5], [8.142, 3.76, 7.378], [2.794, 3.078, 8.748], [3.626, -0.05, 14.002], [1.705, 1.694, 15.514], [-0.068, 2.868, 12.172], [8.94, 2.442, 6.777], [2.239, 0.499, 6.062], [9.228, 8.556, 6.72], [8.087, 7.658, 5.95], [5.133, 6.892, 8.343], [8.111, 5.044, 6.353], [3.501, 2.99, 5.914], [4.367, 2.756, 8.947], [4.866, 2.257, 6.404], [4.763, 1.017, 14.341], [2.849, 6.98, 5.557], [7.023, 4.804, 10.623], [3.508, 9.333, 8.238], [3.264, 0.193, 7.344], [6.653, 6.576, 7.894], [2.259, 8.384, 7.775], [7.653, 5.329, 14.998], [1.352, 3.649, 12.1], [4.097, 9.116, 14.814], [4.548, 9.766, 11.17], [0.204, 7.961, 6.262], [2.486, 4.3, 9.793], [7.534, 2.201, 10.473], [6.205, 7.443, 14.487], [5.887, 5.767, 12.752], [0.793, 8.074, 12.985], [8.663, 4.085, 8.889], [6.943, 0.782, 10.001], [3.617, 9.691, 9.809], [0.108, 1.516, 11.25], [1.784, 4.977, 11.255], [1.883, 1.772, 9.271], [6.609, 2.658, 14.114], [9.102, 10.183, 6.467], [2.8, 1.732, 5.132], [9.939, 0.973, 8.696], [9.425, 7.627, 23.208], [9.295, 4.759, 17.922], [7.652, 2.422, 19.446], [5.925, 2.38, 23.21], [0.713, 9.522, 19.959], [0.678, 3.673, 23.582], [2.425, 0.904, 21.821], [4.3, 5.946, 16.374], [9.423, 8.879, 21.624], [2.425, 2.378, 23.208], [2.692, 4.834, 15.822], [9.287, 8.922, 19.528], [6.667, 7.668, 17.54], [7.849, 6.2, 18.531], [7.675, 1.234, 23.635], [2.425, 6.155, 21.823], [5.926, 6.154, 21.822], [7.674, 8.923, 23.582], [7.675, 5.042, 22.11], [5.408, 9.935, 17.629], [9.426, 6.157, 21.819], [0.674, 1.232, 23.633], [0.672, 9.772, 16.867], [7.366, 9.884, 15.342], [0.27, 0.982, 15.901], [9.337, 3.403, 19.484], [2.425, 7.628, 23.21], [4.175, 1.232, 23.634], [2.124, 6.901, 18.656], [4.278, 3.623, 14.835], [9.424, 0.906, 21.822], [4.189, 10.071, 19.912], [2.747, 1.576, 16.748], [4.176, 6.482, 23.634], [2.248, 3.39, 19.547], [5.924, 8.878, 21.626], [9.424, 3.629, 21.628], [9.768, 7.159, 18.588], [5.994, 8.819, 15.984], [6.049, 8.906, 19.386], [5.926, 7.627, 23.209], [2.853, 4.304, 17.83], [8.268, 2.854, 16.263], [4.171, 3.673, 23.583], [7.672, 3.674, 23.584], [2.21, 0.646, 14.352], [5.925, 0.905, 21.822], [7.63, 10.096, 19.958], [7.677, 6.482, 23.635], [4.175, -0.208, 22.109], [0.586, 2.366, 19.271], [0.708, 4.908, 19.853], [2.425, 3.628, 21.624], [2.584, 8.668, 19.552], [4.054, 0.865, 18.098], [0.674, -0.207, 22.107], [7.603, 7.597, 19.891], [4.175, 5.043, 22.11], [4.174, 8.922, 23.583], [7.674, -0.207, 22.109], [5.925, 3.627, 21.626], [4.154, 4.743, 20.015], [4.105, 5.938, 18.376], [0.673, 8.923, 23.58], [9.508, 9.782, 17.754], [6.067, 4.959, 18.209], [2.425, 8.877, 21.625], [9.425, 2.378, 23.21], [5.872, 3.29, 19.476], [0.674, 5.043, 22.11], [0.674, 6.482, 23.634], [3.889, 2.181, 19.63], [5.302, 8.419, 11.617], [4.819, 4.418, 11.016], [8.243, 6.772, 12.774], [9.352, 3.813, 11.401], [0.924, 5.515, 16.624], [8.367, 1.285, 14.854], [7.797, 4.89, 20.056], [2.353, 6.481, 14.557], [4.556, 2.738, 12.31], [0.563, 5.956, 18.328], [6.243, 3.835, 16.142], [10.087, 6.948, 12.249], [7.039, 7.091, 10.888], [4.141, 7.218, 13.336], [9.846, 2.56, 13.62], [9.783, 4.366, 15.49], [4.458, 7.598, 19.426], [0.641, 8.262, 15.639], [5.473, 2.29, 17.704], [2.444, 9.759, 17.875]]}, "notes_on_the_results": {"known_limit": "Where our DFT code holds a lanthanide's 4f shell in the core, it uses pslibrary's PAW files with an added f projector. That projector was set by agreement with VASP, so a repeat in VASP isn't wholly independent. "}, "run_times": ["melt and quench of 2 cells with the learned potential PET-MAD, 64 runs (164 atoms): 2,030 to 4,439 s each on 4 vCPUs (AMD EPYC, Intel Xeon).", "r²SCAN relaxation in our DFT code, 128 runs (164 atoms): 111 to 1,265 s each on 16 vCPUs (AMD EPYC, Intel Xeon).", "HSE06 single point in our DFT code, 4 runs (164 atoms): 467 to 897 s each on 16 vCPUs (AMD EPYC, Intel Xeon)."]}